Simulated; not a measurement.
{"formula": "CsBe2SbBr8", "space_group": "R-3", "property": "spin–orbit splittings at the band edges", "method": {"name": "r²SCAN with spin–orbit coupling", "program": "dft", "known_error": "In our tests on 11 semiconductors with no atom heavier than tellurium, r²SCAN's split-off energies were typically 5% under the measured ones (in Carrier and Wei, arXiv:cond-mat/0403409), while its gaps are usually too narrow, and its spin splittings have had only one test against measurement (Sakano et al., arXiv:1205.3005)."}, "notes": ["The bands, and so the gap, were made self-consistent with spin–orbit coupling, with no atom moved.", "The crystal has an inversion, which with time reversal keeps every level twofold, so no band's spins are split.", "Coordinates of k are in the reciprocal axes of the conventional cell.", "The remaining notes are on the crystal's structure and ground state.", "The gap of a halide in r²SCAN+rVV10 is typically 25 to 35% too narrow, by our tests.", "With spin–orbit coupling a gap in r²SCAN+rVV10 is usually too narrow, so it needn't be nearer the real one than the gap without."], "caution": "The crystal's structure or ground state is in some doubt; see the notes after the results.", "structure": {"cell": {"a": 6.545, "c": 28.805}, "sites": [["Cs", "3a", 0, 0, 0], ["Be", "6c", 0, 0, 0.2502], ["Sb", "3b", 0, 0, 0.5], ["Br", "6c", 0, 0, 0.3229], ["Br", "18f", 0.0131, 0.3269, 0.776]], "relaxed_in": "r²SCAN+rVV10", "starting_structure": "a calculated one from the Alexandria database"}, "values": {"r²SCAN_gap_without_the_coupling_eV": 2.99, "r²SCAN_gap_with_the_coupling_eV": 2.68, "valence_top_at": "zone-boundary point k = (0, 0, 1.5)", "conduction_bottom_at": "zone-boundary point k = (0, 0, 1.5)", "valence_spin_splitting_meV": 0, "valence_spin_splitting_coefficient_α_eV_Å": 0, "conduction_spin_splitting_meV": 0, "conduction_spin_splitting_coefficient_α_eV_Å": 0}, "ground_state": {"method": "r²SCAN+rVV10", "program": "dft", "energy_above_hull_meV_per_atom": 40, "magnetic_order": "none"}, "notes_on_the_results": {"notes": ["Without the coupling, the conduction edge at the zone-boundary point k = (0.5, 0, 0.5) has three levels within 353 meV. With it, the second pair of levels there lies 497 meV higher than the first, and the third 660 meV higher. The closest fit to one threefold level has a split-off energy of 491 meV. That doesn't count as a value, since levels so far apart may be unrelated, and fit by chance.", "Without the coupling, the valence edge isn't a threefold level that lies clear of the other bands, so it gets no split-off energy.", "The remaining notes are on the crystal's structure and ground state.", "The crystal's relaxation moved far from the starting structure."]}, "run_times": {"this_property": ["r²SCAN single point, 2 runs (12 atoms): 12 s (32 k-points) and 31 s (108 k-points) on 4 vCPUs (Intel Xeon).", "r²SCAN single point with band energies (12 atoms, 32 k-points, bands at 52 k-points): 15 s on 16 vCPUs (Intel Xeon).", "r²SCAN single point with band energies, 2 runs (12 atoms, 32 k-points): 23 s (bands at 30 k-points) and 47 s (bands at 46 k-points) on 4 vCPUs (Intel Xeon).", "r²SCAN+SOC single point with band energies (12 atoms, 32 k-points, with a search for the band edges over many further k-points): 11 s on 16 vCPUs (Intel Xeon).", "Together these used 14 vCPU-minutes."]}}